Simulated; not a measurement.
{"subject": "β-Ga₂O₃ with Cr on 1.67% of the Ga sites (6.3×10²⁰ cm⁻³)", "series": ["Dopants on 1.67% of the Ga sites of β-Ga₂O₃ (6.3×10²⁰ cm⁻³)", "Cr on Ga in β-Ga₂O₃"], "host": {"name": "β-Ga₂O₃", "space_group": "C2/m", "conventional_vectors_ang": {"a": [12.256, 0.0, 0.005], "b": [0.0, 3.04, 0.0], "c": [-1.389, 0.0, 5.641]}, "about": "Its lattice was relaxed beforehand in our DFT code, with r²SCAN.", "conduction_edge_at": "Γ", "valence_edge_at": "a point 0.70 Å⁻¹ from Γ"}, "cell": {"about": "One neutral dopant in a periodic cell with the undoped lattice, so the dopants form an ordered array, all of them substitutional, with no pairs, clusters or compensating defects. It doesn't show whether so much can be dissolved, or how much of it would be active in a real sample. In particular, one neutral dopant can't form a negative DX centre by taking another's electron.", "formula": "Ga59O90Cr", "nearest_dopants_apart_ang": 12.1, "vectors_ang": [[7.517, 7.599, -5.638], [7.517, -7.599, -5.638], [-10.868, 0.0, -5.646]]}, "structure": {"method": "r²SCAN in VASP 6.6.1 (our patched build), on a k-mesh of 3×3×3, through Γ, with our own optimiser. PBEsol first relaxed 9 starts with no symmetry in a cell of 60 atoms: the dopant on each of the 2 distinct sites, and on the best one or two, with its neighbours moved out or in, with a bond broken in either of two ways, and shaken. r²SCAN then relaxed the lowest few there, each with the symmetry that it nearly had, and the best once more with no symmetry and a bond stretched. That search was repeated in a cell of 30 atoms, where free electrons cost more, and its best form, if new, was tried too. The lowest, and up to five others that might be lower at this concentration, were then relaxed in this cell. A form with less symmetry is taken only if it's lower by about 0.03 eV. In r²SCAN, a dopant whose valence differs from the replaced atom's began with a moment, and unless one is given lost it, or was lower without it. A hybrid's own relaxation, which wasn't run, might trap a carrier that this leaves free.", "known_error": "The search can miss a lower form for a dopant with two or more spare electrons. ", "site": "Ga 4i, beside 6 O", "point_group": "m", "keeps_the_site's_symmetry": true, "dopant's_move_ang": 0.05, "bonds_ang": ["O 1.960", "O 1.969", "O 1.969", "O 2.002", "O 2.042", "O 2.042"], "moment_bohr_magnetons": 3.0, "the_replaced_atom's_bonds_ang": ["O 1.938", "O 1.945", "O 1.945", "O 2.012", "O 2.073", "O 2.073"], "atoms_near_the_dopant_ang": ["Cr 0.000 0.000 0.000", "O 1.918 0.000 0.401", "O -0.360 1.516 1.203", "O -0.360 -1.516 1.203", "O -1.895 0.000 -0.648", "O 0.169 -1.523 -1.350", "O 0.169 1.523 -1.350", "Ga 0.002 3.041 0.056", "Ga 0.002 -3.041 0.056", "Ga -1.724 -1.523 -2.046", "Ga -1.724 1.524 -2.046", "Ga -3.217 0.000 0.671", "Ga 0.116 -1.516 2.975", "Ga 0.116 1.516 2.975", "Ga 2.912 -1.520 0.675", "Ga 2.912 1.520 0.675", "Ga 1.505 -1.521 -2.660", "Ga 1.505 1.521 -2.660", "O 2.500 0.000 -2.366", "O 1.115 0.000 3.275", "O -1.356 0.000 -3.199", "O 1.912 3.040 0.384", "O 1.912 -3.040 0.384", "O -1.887 3.040 -0.643", "O -1.887 -3.040 -0.643", "O -2.742 0.000 2.443"]}, "lattice_strain": {"method": "r²SCAN in VASP 6.6.1 (our patched build): the doped cell's stress, less the undoped cell's and corrected for the plane waves' cutoff and the forces left on its atoms, over the host's stiffness. This is the strain that would free the cell, to first order, averaged over the dopant's orientations. It includes the free carriers' own effect. The bands below are at the undoped lattice, and the gap's further change is the undoped host's under this strain, in r²SCAN.", "known_error": "Against measured lattices, for 17 dopants in Si, Ge, diamond, GaAs, GaSb and two oxides, the median error in the strain over the dopants' density was 0.25 Å³, or 9%, with every sign right, which passed our check. In those oxides, Nb's in SrTiO₃ was 1% too large, and Sn's in In₂O₃ 37% too small. It has no layered host.", "mean_linear_strain_percent": 0.005, "by_axis_percent": {"along a": 0.011, "along b": 0.003, "normal to a and b": 0.002}, "linear_strain_over_the_dopants'_density_ang3": 0.08, "gap's_further_change_eV": -0.001}, "bands": {"method": "Each method is a self-consistent run in VASP 6.6.1 (our patched build) on the structure above, with a Gaussian smearing of 0.08 eV and no spin–orbit coupling. Our own script unfolds its orbitals by projecting them on the host's Bloch states. A doped cell's band edge is where most of the weight of the host's edge state has gone, so the dopant's own states may lie in the gap beyond it. Where the dopant splits degenerate states, an edge or valley is the mean of those that fold onto one k-point of the cell. Changes are from the same cell with no dopant, and an edge's own shift is against the mean potential at the cores of the host's atoms beyond the dopant's neighbours. A share on an atom is that of the weight within all the atoms' spheres. Carriers count as free where over half of their orbital (or 35%, if that gives a whole number of them) lies on the host's few states nearest the edge, or nearly all on its nearest dozen, and the edge itself holds some. Two filled orbitals that share one such state evenly count as one. The plane waves reach 430 eV, with the PAW files Cr_sv_GW, Ga_d_GW and O_GW. The structure and its strain were calculated with Cr_pv. The array folds host states near the conduction edge onto each other, and the dopant's self-consistent potential mixes them. The scattering potential is the root-mean-square matrix element between those that first become nearly level, about 0.92 eV from the edge and 0.56 Å⁻¹ apart, times the cell's volume. Where a second band is nearly level at the same wavevector, the mean includes the element with it too, which may be zero by symmetry. In the Born approximation the rate of scattering between them goes as its square. It isn't a mobility, and says nothing of scattering between other states. It's left out where the dopant mixes them strongly with further levels. Levels are from the doped cell's valence edge, and their ranges are over the k-points that were run. The dopant's own are the states with over a quarter of their weight on it, within the energies that were looked at.", "known_error": "Which of a dopant's carriers are bound, and its own levels, weren't checked against measurements, and one dopant in a cell can't be a mixture of charge states. Mo on 6.25% of In₂O₃'s In sites has no free electrons here in HSE06, though measured Mo-doped films have 2 to 5×10²⁰ cm⁻³. In our tests on F in ZnO and Al in Si, a cutoff of 620 eV with finer grids moved the meta-GGAs' change of gap, Fermi level and mass by at most 1%. For Al in 54 atoms of Si, a finer k-mesh moved HSE06's by 3%, 1% and under 1%. The array's shape matters. For 147 dopants in two shapes of cell, scaled to one concentration, r²SCAN's change of gap differed by a median of 0.012 eV (28% of it), and for one in ten by over 0.04 eV, or more than its own size. ", "r²SCAN, a meta-GGA": {"k_mesh": "3×3×3, through Γ", "spin": "It was started with a moment, and the array's moments are all parallel. An edge's level is the two spins' mean.", "outcome": "It gives no free carriers.", "moment_bohr_magnetons": {"cell": 3.0, "in_the_dopant's_sphere": 2.68, "in_its_neighbours'": 0.0}, "undoped_gap_eV": 2.964, "gap_change_eV": 0.047, "conduction_edge": {"shift_eV": 0.043, "weight_kept_percent": 99, "on_the_dopant_percent": 0.1, "minority_spin_over_majority_eV": 0.006}, "valence_edge": {"shift_eV": -0.003, "weight_kept_percent": 99, "on_the_dopant_percent": 0.1, "minority_spin_over_majority_eV": 0.006}, "gap_between_the_cell's_filled_and_empty_bands_at_the_k_points_run_eV": 1.875, "conduction_band_at_the_level_that_one_electron_for_each_dopant_would_reach": {"slope_over_the_undoped_band's": 0.98, "with_only_the_seven_nearest_put_down_to_the_array": 0.98, "with_the_array's_own_slowing": 0.98, "weight_kept_percent": 99, "on_the_dopant_percent": 0.4, "on_the_replaced_atom_when_undoped_percent": 0.9}, "scattering_potential_for_electrons_eV_ang3": 39.0, "impurity_bands_in_the_gap": [{"spin": "majority", "mean_eV": 0.96, "range_eV": [0.76, 1.13], "filled_percent": 100, "on_the_dopant_percent": 77, "on_its_neighbours_percent": 15, "can_hold_electrons": 3}], "dopant's_own_levels": [{"shell": "d", "lies": "in the gap", "spin": "majority", "mean_eV": 0.96, "range_eV": [0.76, 1.13], "filled_percent": 100, "on_the_dopant_percent": 77}, {"shell": "d", "lies": "in the conduction band", "spin": "majority", "mean_eV": 4.67, "range_eV": [4.6, 4.79], "filled_percent": 0, "on_the_dopant_percent": 63}, {"shell": "d", "lies": "in the conduction band", "spin": "minority", "mean_eV": 5.35, "range_eV": [5.0, 6.05], "filled_percent": 0, "on_the_dopant_percent": 64}], "energies_looked_at_eV": [-1.2, 6.5], "notes": ["The cell's own gap is narrower than that between these edges, since other states lie between them."]}, "TASK, a meta-GGA made for band gaps": {"k_mesh": "3×3×3, through Γ", "spin": "It was started with a moment, and the array's moments are all parallel. An edge's level is the two spins' mean.", "outcome": "It gives no free carriers.", "moment_bohr_magnetons": {"cell": 3.0, "in_the_dopant's_sphere": 2.84, "in_its_neighbours'": -0.17}, "undoped_gap_eV": 4.06, "gap_change_eV": 0.045, "conduction_edge": {"shift_eV": 0.041, "weight_kept_percent": 99, "on_the_dopant_percent": 0.1, "minority_spin_over_majority_eV": 0.01}, "valence_edge": {"shift_eV": -0.003, "weight_kept_percent": 99, "on_the_dopant_percent": 0.1, "minority_spin_over_majority_eV": 0.001}, "gap_between_the_cell's_filled_and_empty_bands_at_the_k_points_run_eV": 2.839, "conduction_band_at_the_level_that_one_electron_for_each_dopant_would_reach": {"slope_over_the_undoped_band's": 0.99, "with_only_the_seven_nearest_put_down_to_the_array": 0.98, "with_the_array's_own_slowing": 0.98, "weight_kept_percent": 97, "on_the_dopant_percent": 1.5, "mostly_in_its_shell": "d", "on_the_replaced_atom_when_undoped_percent": 0.9}, "scattering_potential_for_electrons_eV_ang3": 52.0, "impurity_bands_in_the_gap": [{"spin": "majority", "mean_eV": 0.92, "range_eV": [0.92, 0.93], "filled_percent": 100, "on_the_dopant_percent": 81, "on_its_neighbours_percent": 10, "can_hold_electrons": 1}, {"spin": "majority", "mean_eV": 1.22, "range_eV": [1.18, 1.26], "filled_percent": 100, "on_the_dopant_percent": 76, "on_its_neighbours_percent": 17, "can_hold_electrons": 2}], "dopant's_own_levels": [{"shell": "d", "lies": "in the gap", "spin": "majority", "mean_eV": 0.92, "range_eV": [0.92, 0.93], "filled_percent": 100, "on_the_dopant_percent": 81}, {"shell": "d", "lies": "in the gap", "spin": "majority", "mean_eV": 1.22, "range_eV": [1.18, 1.26], "filled_percent": 100, "on_the_dopant_percent": 76}, {"shell": "d", "lies": "in the conduction band", "spin": "majority", "mean_eV": 4.5, "range_eV": [4.44, 4.55], "filled_percent": 0, "on_the_dopant_percent": 70}, {"shell": "d", "lies": "in the conduction band", "spin": "minority", "mean_eV": 6.11, "range_eV": [5.93, 6.26], "filled_percent": 0, "on_the_dopant_percent": 75}, {"shell": "d", "lies": "in the conduction band", "spin": "minority", "mean_eV": 6.87, "range_eV": [6.7, 7.14], "filled_percent": 0, "on_the_dopant_percent": 43}], "energies_looked_at_eV": [-1.2, 7.6], "notes": ["The cell's own gap is narrower than that between these edges, since other states lie between them."]}, "LAK, a meta-GGA made for gaps and bonding": {"k_mesh": "3×3×3, through Γ", "spin": "It was started with a moment, and the array's moments are all parallel. An edge's level is the two spins' mean.", "outcome": "It gives no free carriers.", "moment_bohr_magnetons": {"cell": 3.0, "in_the_dopant's_sphere": 2.69, "in_its_neighbours'": 0.01}, "undoped_gap_eV": 3.245, "gap_change_eV": 0.046, "conduction_edge": {"shift_eV": 0.042, "weight_kept_percent": 99, "on_the_dopant_percent": 0.1, "minority_spin_over_majority_eV": 0.005}, "valence_edge": {"shift_eV": -0.003, "weight_kept_percent": 99, "on_the_dopant_percent": 0.1, "minority_spin_over_majority_eV": 0.006}, "gap_between_the_cell's_filled_and_empty_bands_at_the_k_points_run_eV": 2.308, "conduction_band_at_the_level_that_one_electron_for_each_dopant_would_reach": {"slope_over_the_undoped_band's": 0.98, "with_only_the_seven_nearest_put_down_to_the_array": 0.98, "with_the_array's_own_slowing": 0.98, "weight_kept_percent": 99, "on_the_dopant_percent": 0.4, "on_the_replaced_atom_when_undoped_percent": 0.9}, "scattering_potential_for_electrons_eV_ang3": 40.0, "impurity_bands_in_the_gap": [{"spin": "majority", "mean_eV": 0.81, "range_eV": [0.6, 0.98], "filled_percent": 100, "on_the_dopant_percent": 75, "on_its_neighbours_percent": 16, "can_hold_electrons": 3}], "dopant's_own_levels": [{"shell": "d", "lies": "in the gap", "spin": "majority", "mean_eV": 0.8, "range_eV": [0.6, 0.98], "filled_percent": 100, "on_the_dopant_percent": 75}, {"shell": "d", "lies": "in the conduction band", "spin": "majority", "mean_eV": 4.91, "range_eV": [4.75, 5.05], "filled_percent": 0, "on_the_dopant_percent": 64}, {"shell": "d", "lies": "in the conduction band", "spin": "minority", "mean_eV": 5.32, "range_eV": [5.14, 5.49], "filled_percent": 0, "on_the_dopant_percent": 76}, {"shell": "d", "lies": "in the conduction band", "spin": "minority", "mean_eV": 6.21, "range_eV": [5.96, 6.49], "filled_percent": 0, "on_the_dopant_percent": 40}], "energies_looked_at_eV": [-1.2, 6.8], "notes": ["The cell's own gap is narrower than that between these edges, since other states lie between them."]}, "no_result": {"HSE06": "It wasn't run in this cell."}, "agreement": "The methods agree on the number of free carriers. At the undoped lattice the gap widens in r²SCAN, TASK and LAK."}, "run_times": ["PBEsol relaxation of a doped cell in VASP, 18 runs (30 to 60 atoms): 105 to 1,138 s each on 8 vCPUs (AMD EPYC).", "r²SCAN relaxation of a doped cell in VASP, 7 runs (30 to 150 atoms): 972 to 13,014 s each on 32 vCPUs (AMD EPYC, Intel Xeon).", "r²SCAN bands of the doped cell in VASP (150 atoms): 7,370 s on 32 vCPUs (AMD EPYC).", "r²SCAN bands of the undoped cell in VASP (150 atoms): 3,555 s on 32 vCPUs (AMD EPYC).", "TASK bands of the doped cell in VASP (150 atoms): 7,087 s on 32 vCPUs (Intel Xeon).", "TASK bands of the undoped cell in VASP (150 atoms): 3,076 s on 32 vCPUs (Intel Xeon).", "LAK bands of the doped cell in VASP (150 atoms): 7,183 s on 32 vCPUs (AMD EPYC).", "LAK bands of the undoped cell in VASP (150 atoms): 3,774 s on 32 vCPUs (AMD EPYC).", "r²SCAN stress of the doped cell in VASP (150 atoms): 8,943 s on 32 vCPUs (Intel Xeon).", "r²SCAN stress of the undoped cell in VASP (150 atoms): 4,655 s on 32 vCPUs (AMD EPYC)."]}